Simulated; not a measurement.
{"formula": "Zn3InGaO6", "space_group": "R3m", "property": "point defect", "of": {"defect": "Mg on Ga's site"}, "method": {"name": "HSE06 supercell at one k-point, with the atoms held where r²SCAN left them after a search in PBEsol, and corrected for its size", "program": "VASP 6.6.1, with our DFT code for the band gap and the permittivities, and pydefect 0.10.1 for the correction", "known_error": "Only two deep acceptors' levels were checked, which were 0.06 and 0.13 eV deeper than measured; it binds localised holes less deeply than our study in r²SCAN, by up to 2 eV in the widest gaps."}, "notes": ["Charges from +1 to −1 were calculated, in a supercell of 99 atoms whose images lie 9.9 Å apart. There, at one mean-value k-point, away from Γ, VASP relaxed ten defect structures with PBEsol, and then, with r²SCAN, the best at each charge that the defect held. A relaxation stops, often at its first step in the second functional, once it is predicted to gain under 4 meV more in the first or 8 meV in the second, and that gain is counted. One that runs out of steps may have up to 50 meV left. The size correction (after Kumagai and Oba) uses a static permittivity of 9.6 to 11.5 by axis.", "Only the nearest neighbours are listed, so longer bonds may be left out.", "The remaining notes are on the crystal's structure and ground state.", "The gap of an oxide of Zn, Cd, In or tetravalent Sn in r²SCAN is often half the real one."], "caution": "Some of these results are doubtful; see the notes after them.", "structure": {"cell": {"a": 3.288, "c": 41.393}, "sites": [["Zn", "3a", 0, 0, 0], ["Zn", "3a", 0, 0, 0.1243], ["Zn", "3a", 0, 0, 0.5197], ["In", "3a", 0, 0, 0.2599], ["Ga", "3a", 0, 0, 0.3955], ["O", "3a", 0, 0, 0.0624], ["O", "3a", 0, 0, 0.1719], ["O", "3a", 0, 0, 0.3481], ["O", "3a", 0, 0, 0.4431], ["O", "3a", 0, 0, 0.5671], ["O", "3a", 0, 0, 0.9528]], "relaxed_in": "r²SCAN", "starting_structure": "a calculated one from the Materials Project"}, "values": {"host_band_gap_eV": 2.8, "stable_charges": [0, -1], "further_charges_may_be_stable": true, "transition_levels": [{"charges": "0/-1", "above_valence_band_eV": null, "below_conduction_band_eV": null}]}, "ground_state": {"method": "r²SCAN", "program": "our DFT code", "energy_above_hull_meV_per_atom": 14, "magnetic_order": "none"}, "notes_on_the_results": {"notes": ["VASP then ran HSE06 on two of the defect's structures and on the perfect cell, with the atoms held. Those are the states that were stable in r²SCAN or might become so, and the hybrid hasn't tested any other charge. The valence-band top is the perfect cell's highest level, moved by r²SCAN's step from its k-point to the true top, and the gap of 2.8 eV is HSE06's by our DFT code.", "As the Fermi level rises through the gap, the defect's charge goes from 0 to −1. (0/−1) isn't settled: at a charge of 0, the study in r²SCAN, with self-interaction taken out, traps its hole, and the hybrid binds it less than that study does, and by under 0.6 eV if at all, on a structure from that study. It isn't known whether the defect can turn positive.", "Counting from the valence-band top, the study from r²SCAN's energies, in the same gap, has (0/−1) at 0.51 eV. That study's energy at a charge of 0 isn't plain r²SCAN's, whose self-interaction tends to spread a carrier. The trapped hole's energy is taken from its orbital, as calculated in the same structure without that carrier.", "At a charge of −1, it has 5 O at 1.96 to 2.07 Å, where Ga had 5 O at 1.90 to 1.97 Å.", "With self-interaction taken out, the study in r²SCAN traps a hole 0.51 eV from the valence-band top, at a charge of 0. Methods can differ by half an eV or more on such a carrier, even on one structure.", "These further numbers aren't settled. A state at a charge of 0 isn't counted, since a carrier is bound less than in r²SCAN with its self-interaction taken out. If it is counted, then by HSE06's own states, at 0 and −1, (0/−1) lies 0.27 eV above the valence-band top.", "No starting structure put a second hole into the first one's distortion, so a state with two may lie lower than any here, which would deepen its level or add one.", "HSE06 often makes so wide a gap too narrow, by a few tenths of an eV or, in the widest, by over 2 eV, so levels may lie further from one edge or both than is given, and one just inside the true gap may be missed."]}, "run_times": {"this_property": ["Our DFT code, r²SCAN single point (11 atoms, 100 k-points): 7 s on 4 vCPUs (Intel Xeon Platinum 8488C).", "Our DFT code, HSE06 single point with band energies (11 atoms, 100 k-points, bands at 1 k-point): 48 s on 16 vCPUs (AMD EPYC).", "Our DFT code, r²SCAN single point with band energies (11 atoms, 169 k-points, bands at 4 k-points): 10 s on 4 vCPUs (AMD EPYC).", "Our DFT code, r²SCAN DFPT Γ-point phonons, permittivity and Born charges with their ground state (11 atoms, 128 k-points, further k-points of its own for the field's response): 62 s on 16 vCPUs (AMD EPYC).", "pydefect, finite-size charge corrections, 17 runs: 2 to 5 s each on 4 vCPUs, summing to 45 s.", "Its runs, timed or not, include those on the perfect crystal, and the semilocal search for the defect's structures."]}}